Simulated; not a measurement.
{"formula": "BaZnGeSe4", "space_group": "Ama2", "property": "surface energy and band edges", "of": {"face": "(1 1 0)", "termination": "2 Se, with BaZnGe at 1.30 Å beneath it as cut"}, "method": {"name": "r²SCAN+rVV10 on a slab, with HSE06 for the band edges that are marked so", "program": "dft", "known_error": "In our tests on ten faces, ionisation energies were on average 0.4 eV off in HSE06 and 0.8 in r²SCAN, and up to 1.1 and 1.7 too low (MgO), and seven faces' affinities 0.3 and 0.4 eV off on average, and up to 0.9 and 1.2; the surface energy is untested."}, "notes": ["The cut breaks 8.0 Ba–Se (3.35 to 3.38 Å) bonds per nm², for the two new faces together.", "The slab is bare and stoichiometric. A learned potential (PET-OMat) chose its cut and starting positions, from which r²SCAN+rVV10 relaxed it, with its middle held. A reconstruction may have been missed.", "The remaining notes are on the crystal's structure and ground state.", "The gap in r²SCAN+rVV10 is typically 20 to 30% too narrow, by our tests."], "values": {"surface_energy_J_per_m2": 0.38, "ionisation_energy_eV": 6.07, "electron_affinity_eV": 4.25, "ionisation_energy_hse06_eV": 6.4, "electron_affinity_hse06_eV": 3.97, "gap_at_face_eV": 1.82, "tensile_surface_stress_averaged_over_directions_N_per_m": 0.5, "outer_atoms_move_out_from_slab_middle_A": {"Se": 0.05}}, "structure": {"cell": {"a": 11.321, "b": 11.262, "c": 6.266}, "sites": [["Ba", "4a", 0, 0, 0], ["Zn", "4b", 0.25, 0.2455, 0.4927], ["Ge", "4b", 0.25, 0.2602, 0.9944], ["Se", "4b", 0.25, 0.0908, 0.7664], ["Se", "4b", 0.25, 0.4178, 0.7475], ["Se", "8c", 0.0867, 0.2548, 0.2306]], "relaxed_in": "r²SCAN+rVV10", "starting_structure": "a calculated one from the Open Quantum Materials Database", "slab": {"atoms": 70, "thickness_A": 20.0, "surface_cell": {"a": 6.27, "b": 15.97, "gamma": 90.0}}}, "ground_state": {"method": "r²SCAN+rVV10", "program": "dft", "energy_above_hull_meV_per_atom": 0, "magnetic_order": "none"}, "run_times": {"this_property": ["The learned potential PET-OMat, first guess at the structure, which DFT may not use (14 atoms): 13 s on 4 vCPUs (Intel Xeon).", "The learned potential PET-OMat, screening and relaxations of candidate slabs, 3 runs (at most 128 atoms): from 49 s (1 face) to 4.6 min (12 faces) on 16 vCPUs, summing to 6.8 min.", "r²SCAN+rVV10 relaxation in a fixed cell (42 atoms, 6 k-points, cell with vacuum, 5 steps): 65 s on 16 vCPUs (AMD EPYC).", "r²SCAN+rVV10 single point (42 atoms, 8 k-points, cell with vacuum): 40 s on 16 vCPUs (AMD EPYC).", "r²SCAN+rVV10 single point, 2 runs: 63 s (28 atoms, 20 k-points) and 87 s (14 atoms, 56 k-points) on 4 vCPUs (Intel Xeon).", "r²SCAN+rVV10 relaxation in a fixed cell, 7 runs (cell with vacuum): from 38 s (28 atoms, 6 k-points, 5 steps) to 2.2 min (70 atoms, 6 k-points, 4 steps) on 16 vCPUs (Intel Xeon), summing to 10 min.", "r²SCAN+rVV10 single point, 9 runs: from 18 s (28 atoms, 8 k-points, cell with vacuum) to 2.4 min (70 atoms, 8 k-points, cell with vacuum) on 16 vCPUs (Intel Xeon), summing to 8.6 min.", "r²SCAN+rVV10 single point, 5 runs: from 61 s (14 atoms, 40 k-points) to 93 s (14 atoms, 90 k-points) on 4 vCPUs (Intel Xeon), summing to 6.5 min.", "r²SCAN+rVV10 single point with band energies, 4 runs (cell with vacuum): from 2.5 min (42 atoms, 15 k-points, bands at 14 k-points) to 4.5 min (70 atoms, 8 k-points, bands at 14 k-points) on 16 vCPUs, summing to 13 min.", "r²SCAN+rVV10 single point with band energies, 2 runs (14 atoms, 24 k-points, bands at 1 k-point): 28 to 29 s each on 4 vCPUs (Intel Xeon).", "HSE06 single point with band energies (14 atoms, 24 k-points, bands at 1 k-point): 46 s on 16 vCPUs (Intel Xeon).", "HSE06 single point, 4 runs (cell with vacuum): from 55 s (28 atoms, 4 k-points) to 3.8 min (28 atoms, 6 k-points) on 16 vCPUs, summing to 10 min.", "Together these used 14 vCPU-hours.", "These runs were for 4 cuts of its faces together."]}}